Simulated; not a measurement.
{"formula": "MgRhIrSi", "space_group": "F-43m", "property": "Bader charges", "method": {"name": "r²SCAN, with Bader's analysis of the density", "program": "our DFT code", "known_error": "In our tests on over 100 crystals, our DFT code's and VASP's mean charges of an element differed by 0.01 e in the median, and by about 0.3 e at most, in perchlorates, where our DFT code's match a calculation with all the electrons."}, "notes": ["A Bader charge is not an oxidation state: in a salt it's usually smaller, and in an alloy it also counts how the atoms share the space.", "Our own script averages the atoms' charges, and gives any maximum of the density on a bond between two like atoms of a non-metal or metalloid to those atoms.", "Electrons between the atoms, as in an electride, count as an atom's unless the density has a maximum there.", "The values leave out spin–orbit coupling."], "structure": {"cell": {"a": 5.966}, "sites": [["Mg", "4a", 0, 0, 0], ["Rh", "4c", 0.25, 0.25, 0.25], ["Ir", "4d", 0.75, 0.75, 0.75], ["Si", "4b", 0.5, 0.5, 0.5]], "relaxed_in": "r²SCAN", "starting_structure": "a calculated one from the Alexandria database"}, "values": {"mean_charges_e": {"Mg": 1.63, "Rh": -0.85, "Ir": -1.54, "Si": 0.77}, "mean_basin_volumes_Å3": {"Mg": 4.5, "Rh": 17.1, "Ir": 20.7, "Si": 10.8}}, "ground_state": {"method": "r²SCAN", "program": "our DFT code", "energy_above_hull_meV_per_atom": 38, "magnetic_order": "none"}, "run_times": {"this_property": ["Our DFT code, r²SCAN single point with Bader charges (4 atoms, 16×16×16 k-mesh): 10 s on 4 vCPUs (AMD EPYC)."]}}